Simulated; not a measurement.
{"material": "HfO2 with Al on 6.25% of the cation sites and compensating vacancies on 1.56% of the O sites, as a (111) film at -2% biaxial strain", "series": ["Fluorite oxides with 2 Al on cation sites and 1 anion vacancy, in a cell of 32 formula units, as a (111) film at -2% strain: the host changes", "HfO2 with 2 Al on cation sites and 1 anion vacancy, in a cell of 32 formula units, as a (111) film: the strain changes", "HfO2 with 2 X on cation sites and 1 anion vacancy, in a cell of 32 formula units, as a (111) film at -2% strain: the element X changes", "HfO2 with 2n Al on cation sites and n anion vacancies, in a cell of 32 formula units, as a (111) film at -2% strain: the number n changes"], "method": "Plane-wave PAW DFT in our DFT code, with static nuclei, in a neutral periodic cell of 32 formula units, Hf30Al2O63. Structures were searched with the learned potential PET-MAD, which also proposed the steps, and relaxed on r²SCAN+rVV10's forces at the k-point (¼, ¼, ¼). Values in r²SCAN, PBEsol and LDA are each relaxed again in that functional, on its own lattice, and HSE06's are single points on the r²SCAN+rVV10 structures. Energies, gaps and charges are taken on four k-points that include Γ, after a search for lower electronic states, which also tries spin in the main method, and in the others if the gap is narrow. A gap is between the last filled and the first empty level there, a defect's included. The smooth cutoff is centred at 570 eV, or 510 eV in HSE06. The film is a bulk cell with no surfaces, whose plane is held at this strain from the same composition's stress-free polar phase (positive is tensile). It can stretch and shear out of that plane. The polar phase's long axis is a, its polar and spacer layers alternate along b, and its polar axis is c. Space groups are those of the pure oxides. The starting state was tested for a plateau by relaxing its atoms further, towards 0.001 eV/Å, and then its cell if they moved, and any fall of over 0.5 meV per formula unit was kept. The reversed states and any minimum on a route weren't tested so. The cations are in one fixed quasi-random arrangement. Coordinations are Hoppe's effective ones, with their weighted bond lengths. The dopants' and vacancies' sites aren't searched again in the reversed state, so it can differ in energy. Uniform reversal is a climbing elastic band on which the rows of anions along c are held in step, as is the ions' net shift along a and b. The atoms are otherwise free. A barrier is its top over the starting state. That top wasn't tested for a second unstable direction, so a lower way may lie beside it. The polarisation is half the charge that a reversal moves along c, by Berry phases. Those phases, and the images' and the reversed state's energies, are at (¼, ¼, ¼). The steepest slope is the field along c at which the band's own path would run downhill throughout. Nothing is relaxed in a field, so it only estimates the intrinsic coercive field. Real films switch by nuclei and moving walls, at lower fields.", "known_errors": ["The checks against measurements give mean differences, for r²SCAN+rVV10 unless another method is named. Our marks were set beforehand. A value's is in brackets, and changes between compositions or stresses have to be within 50% of their size, with 80% going the right way.", "The polarisation by the tetragonal route, against spontaneous ones inferred from Y-doped HfO2 films: 12% off on 3 values (mark 20%). This met our marks.", "That polarisation, against √3 times the remanent one of (111) HfO2 films with Ce, Y or Zr: 2.1 times as large on 5 values (mark 20%); the changes are 46% off; 2 of 2 go the right way. This missed our marks. A remanent value counts only the part of a film that is polar and switches.", "The steepest slope of a uniform reversal's energy against its polarisation, on the route where it's least, against the coercive fields along c of (111) HfO2 films with Ce, Y or Zr: 7.7 times as large on 5 values (mark 50%). This missed our marks. Films switch by nuclei and moving walls.", "Barriers have no measured values. Other dopants weren't checked, nor the effects of vacancies or strain.", "VASP's r²SCAN+rVV10 differs by 4% on 22 barriers (of 74 meV per formula unit on average).", "In undoped crystals, on 24 barriers (of 106 meV per formula unit on average), the differences from the RPA are 5% for r²SCAN+rVV10, 7% for r²SCAN, 5% for PBEsol, 9% for LDA and 12% for HSE06.", "The free path is searched twice, the second time harder, and the lower sound one is kept. ", "Our DFT code warns that the Berry phases' mesh is coarse, but 2×2×4 k-points changed 15 polarisations by 0.3% at most.", "Another quasi-random arrangement of the dopants changed 48 uniform barriers by 11% on average, and 37 meV per formula unit at most."], "doubts": ["Some of these results are doubtful; see the notes after them."], "starting_state": {"r²SCAN+rVV10": {"a_b_c_A": [5.202, 4.999, 5.02], "angles_deg": [87.9, 88.1, 88.0], "volume_per_cation_site_A3": 32.57, "by_element": {"Al": {"coordination": 4.4, "bond_A": 1.84, "bader_charge_e": 2.59}, "Hf": {"coordination": 6.5, "bond_A": 2.114, "bader_charge_e": 2.73}, "O": {"coordination": 3.2, "bond_A": 2.094, "bader_charge_e": -1.38}}, "mean_anion_shifts_from_fluorite_A": {"tetragonal_along_a": 0.34, "polar_along_c": 0.183, "antipolar_along_c": 0.186}, "mean_stress_in_the_plane_GPa": -4.7}, "gap_eV": {"r²SCAN+rVV10": 4.46, "HSE06": 5.62}}, "uniform_reversal": {"by the tetragonal structure": {"motion": "The threefold oxygens go back through their fluorite sites, and the same layers end polar.", "barrier_meV_per_formula_unit": {"r²SCAN+rVV10": 41.2, "r²SCAN": 37.2, "PBEsol": 37.1, "LDA": 42.3, "HSE06": 40.4}, "polarisation_uC_per_cm2": {"r²SCAN+rVV10": 40.9, "r²SCAN": 38.4, "PBEsol": 40.9, "LDA": 42.4}, "steepest_slope_as_a_field_there_and_back_MV_per_cm": {"r²SCAN+rVV10": [20.7, 7.6], "r²SCAN": [21.9, 7.5], "PBEsol": [21.0, 7.6], "LDA": [19.2, 8.3]}, "reversed_state's_energy_meV_per_formula_unit": {"r²SCAN+rVV10": 34.8, "r²SCAN": 35.5, "PBEsol": 31.9, "LDA": 34.0}, "r²SCAN+rVV10": {"tetragonal_minimum": "a distorted one, in which only 30% of the Hf and Zr that could have eight bonds keep them", "note": "A structure on the way lies below both polar states, so they're only metastable against it.", "polarisation_normal_to_the_film_uC_per_cm2": 24.7, "anions'_mean_travel_against_the_cations_A": 0.43, "effective_charge_of_an_anion_over_that_travel_e": -1.96, "images": {"charge_switched_uC_per_cm2": [0.0, 5.3, 11.2, 19.5, 31.2, 41.3, 48.5, 50.7, 55.9, 63.2, 71.5, 76.3, 81.7], "energy_meV_per_formula_unit": [0.0, 6.1, 14.7, 17.5, 13.2, 0.8, -7.3, 1.9, 19.8, 34.8, 41.4, 39.2, 34.8], "largest_force_left_eV_per_A": 0.05}}, "top": {"r²SCAN+rVV10": {"a_b_c_A": [5.207, 4.992, 5.036], "angles_deg": [87.8, 87.9, 88.0], "volume_per_cation_site_A3": 32.66, "by_element": {"Al": {"coordination": 5.7, "bond_A": 1.937, "bader_charge_e": 2.6}, "Hf": {"coordination": 6.3, "bond_A": 2.104, "bader_charge_e": 2.72}, "O": {"coordination": 3.2, "bond_A": 2.092, "bader_charge_e": -1.38}}, "mean_anion_shifts_from_fluorite_A": {"tetragonal_along_a": 0.347, "polar_along_c": -0.193, "antipolar_along_c": -0.212}, "mean_stress_in_the_plane_GPa": -5.5}, "gap_eV": {"r²SCAN+rVV10": 4.01, "HSE06": 5.15}}}, "with the layers changing roles": {"motion": "The spacer layers turn polar as the polar ones turn into spacers. Halfway is the Pbcn structure, or the tetragonal one where the antipolar shift vanishes.", "barrier_meV_per_formula_unit": {"r²SCAN+rVV10": 28.9, "r²SCAN": 22.6, "PBEsol": 25.9, "LDA": 31.3, "HSE06": 17.9}, "HSE06_along_the_band": {"about": "The r²SCAN+rVV10 top is image 7, where the start is 0. HSE06 was run on each inner image whose r²SCAN+rVV10 energy over the start is positive and exceeds 80% of HSE06's at that top, and its highest counts as its top. Its own path wasn't relaxed.", "energy_by_image_meV_per_formula_unit": {"3": 7.5, "4": 10.3, "5": 12.4, "6": 14.2, "7": 17.9, "8": 17.8, "9": 17.8, "10": 15.4, "11": 14.6}}, "polarisation_uC_per_cm2": {"r²SCAN+rVV10": 38.3, "r²SCAN": 36.3, "PBEsol": 38.3, "LDA": 39.7}, "steepest_slope_as_a_field_there_and_back_MV_per_cm": {"r²SCAN+rVV10": [5.7, 4.5], "r²SCAN": [5.4, 2.8], "PBEsol": [4.9, 3.9], "LDA": [4.4, 5.6]}, "reversed_state's_energy_meV_per_formula_unit": {"r²SCAN+rVV10": 13.0, "r²SCAN": 12.1, "PBEsol": 13.0, "LDA": 16.4}, "antipolar_shift_near_halfway_A": {"r²SCAN+rVV10": 0.09, "r²SCAN": 0.13, "PBEsol": 0.07, "LDA": 0.04}, "r²SCAN+rVV10": {"polarisation_normal_to_the_film_uC_per_cm2": 23.1, "anions'_mean_travel_against_the_cations_A": 0.404, "effective_charge_of_an_anion_over_that_travel_e": -1.95, "images": {"charge_switched_uC_per_cm2": [0.0, 5.8, 11.4, 17.5, 23.9, 30.2, 35.8, 43.2, 43.2, 43.2, 61.6, 69.0, 76.5], "energy_meV_per_formula_unit": [0.0, 3.8, 10.2, 16.2, 21.2, 24.8, 27.4, 29.1, 29.0, 29.0, 23.5, 18.0, 13.0], "largest_force_left_eV_per_A": 0.07}}, "top": {"r²SCAN+rVV10": {"a_b_c_A": [5.279, 5.02, 5.043], "angles_deg": [87.4, 87.0, 86.9], "volume_per_cation_site_A3": 33.29, "by_element": {"Al": {"coordination": 4.5, "bond_A": 1.862, "bader_charge_e": 2.59}, "Hf": {"coordination": 6.1, "bond_A": 2.106, "bader_charge_e": 2.73}, "O": {"coordination": 3.0, "bond_A": 2.088, "bader_charge_e": -1.38}}, "mean_anion_shifts_from_fluorite_A": {"tetragonal_along_a": 0.343, "polar_along_c": -0.043, "antipolar_along_c": 0.086}, "mean_stress_in_the_plane_GPa": -0.4}, "gap_eV": {"r²SCAN+rVV10": 4.48, "HSE06": 5.62}}}, "across the cation planes": {"motion": "The threefold oxygens go on through a plane of cations, by the Pbcm structure. That moves charge the opposite way to the other two routes.", "barrier_meV_per_formula_unit": {"r²SCAN+rVV10": 137.7, "r²SCAN": 154.0, "PBEsol": 138.0, "LDA": 132.3, "HSE06": 171.0}, "polarisation_uC_per_cm2": {"r²SCAN+rVV10": 76.7, "r²SCAN": 77.6, "PBEsol": 76.6, "LDA": 77.6}, "steepest_slope_as_a_field_there_and_back_MV_per_cm": {"r²SCAN+rVV10": [18.7, 14.5], "r²SCAN": [20.0, 15.4], "PBEsol": [18.5, 14.9], "LDA": [18.2, 15.2]}, "reversed_state's_energy_meV_per_formula_unit": {"r²SCAN+rVV10": 11.5, "r²SCAN": 13.9, "PBEsol": 10.1, "LDA": 9.8}, "r²SCAN+rVV10": {"polarisation_normal_to_the_film_uC_per_cm2": 46.3, "anions'_mean_travel_against_the_cations_A": 0.786, "effective_charge_of_an_anion_over_that_travel_e": -2.02, "images": {"charge_switched_uC_per_cm2": [0.0, 7.5, 16.0, 24.7, 35.6, 49.0, 65.3, 86.0, 102.6, 118.9, 133.7, 145.5, 153.5], "energy_meV_per_formula_unit": [0.0, 4.8, 15.0, 36.5, 76.4, 112.3, 130.4, 137.5, 127.7, 96.7, 57.6, 23.5, 11.5], "largest_force_left_eV_per_A": 0.04}}, "top": {"r²SCAN+rVV10": {"a_b_c_A": [5.176, 4.915, 4.962], "angles_deg": [89.5, 89.0, 89.1], "volume_per_cation_site_A3": 31.55, "by_element": {"Al": {"coordination": 5.1, "bond_A": 1.904, "bader_charge_e": 2.59}, "Hf": {"coordination": 6.4, "bond_A": 2.112, "bader_charge_e": 2.71}, "O": {"coordination": 3.1, "bond_A": 2.086, "bader_charge_e": -1.37}}, "mean_anion_shifts_from_fluorite_A": {"tetragonal_along_a": 0.374, "polar_along_c": 0.618, "antipolar_along_c": 0.616}, "mean_stress_in_the_plane_GPa": -5.1}, "gap_eV": {"r²SCAN+rVV10": 4.08, "HSE06": 5.24}}}}, "easiest_uniform_route": {"r²SCAN+rVV10": "with the layers changing roles", "r²SCAN": "with the layers changing roles", "PBEsol": "with the layers changing roles", "LDA": "with the layers changing roles", "HSE06": "with the layers changing roles"}, "lowest_free_path_found": {"no_result": "The potential's path had no summit for DFT to refine."}, "changes": {"from": "HfO2 with Al on 6.25% of the cation sites and compensating vacancies on 1.56% of the O sites, as a (111) film at 0% biaxial strain", "the barrier to uniform reversal by the tetragonal structure, in meV per formula unit": {"r²SCAN+rVV10": -14.7, "r²SCAN": -13.2, "PBEsol": -14.7, "LDA": -14.3, "HSE06": -5.5, "methods_agree_on_the_sign": "yes"}, "the barrier to uniform reversal with the layers changing roles, in meV per formula unit": "Not compared, as the two cases' bands pass by different structures halfway.", "the barrier to uniform reversal across the cation planes, in meV per formula unit": {"r²SCAN+rVV10": -20.3, "r²SCAN": -17.7, "PBEsol": -18.2, "LDA": -19.6, "HSE06": -12.7, "methods_agree_on_the_sign": "yes"}, "the polarisation that reverses by the tetragonal structure, in μC/cm²": {"r²SCAN+rVV10": -3.4, "r²SCAN": -3.2, "PBEsol": -4.4, "LDA": -5.9, "methods_agree_on_the_sign": "yes"}, "the polarisation that reverses across the cation planes, in μC/cm²": {"r²SCAN+rVV10": 4.3, "r²SCAN": 3.6, "PBEsol": 5.2, "LDA": 7.0, "methods_agree_on_the_sign": "yes"}}, "r²SCAN+rVV10_structure_at_the_top_with_the_layers_changing_roles": {"cell_A": [[10.554, 0.236, 0.215], [0.317, 10.033, 0.215], [0.317, 0.236, 10.079]], "fractional_positions": {"Al": "0.9797 0.9822 0.9983; 0.2353 0.5236 0.2815", "Hf": "0.0005 0.9838 0.4998; 0.9978 0.2300 0.2435; 0.9943 0.2225 0.7545; 0.9985 0.4808 0.0007; 0.0082 0.4883 0.5014; 0.0002 0.7428 0.2371; 0.9785 0.7360 0.7462; 0.2560 0.0208 0.2802; 0.2622 0.0282 0.7691; 0.2642 0.2842 0.0445; 0.2599 0.2733 0.5297; 0.2404 0.5154 0.7727; 0.2622 0.7611 0.0315; 0.2520 0.7566 0.5173; 0.5021 0.9967 0.0224; 0.4989 0.9990 0.5135; 0.4964 0.2542 0.2736; 0.4895 0.2583 0.7735; 0.5137 0.4954 0.0266; 0.5068 0.5001 0.5163; 0.4897 0.7464 0.2636; 0.4825 0.7512 0.7598; 0.7487 0.9963 0.2679; 0.7364 0.9972 0.7650; 0.7624 0.2450 0.0174; 0.7652 0.2482 0.5180; 0.7549 0.4967 0.2648; 0.7376 0.4980 0.7593; 0.7588 0.7527 0.0179; 0.7581 0.7468 0.5093", "O": "0.1647 0.1385 0.1457; 0.0958 0.1236 0.3881; 0.1563 0.1335 0.6395; 0.0862 0.0647 0.8759; 0.0970 0.3789 0.1440; 0.1753 0.3955 0.3969; 0.0959 0.3720 0.6458; 0.1578 0.3783 0.9000; 0.1703 0.6280 0.1451; 0.0897 0.6257 0.3756; 0.1479 0.6204 0.6248; 0.0816 0.6244 0.8770; 0.0906 0.8686 0.0879; 0.1546 0.8771 0.3815; 0.0936 0.8686 0.6429; 0.4110 0.1471 0.1366; 0.3488 0.1335 0.3966; 0.4050 0.1329 0.6456; 0.3323 0.1576 0.8891; 0.3507 0.4088 0.1694; 0.4218 0.3627 0.4208; 0.3486 0.3854 0.6574; 0.4037 0.3945 0.9069; 0.4187 0.6578 0.1088; 0.3400 0.6275 0.3722; 0.3989 0.6379 0.6263; 0.3197 0.6611 0.8676; 0.3460 0.8982 0.1386; 0.4033 0.8811 0.3866; 0.3414 0.8887 0.6315; 0.3875 0.8950 0.8865; 0.6598 0.1074 0.1241; 0.5988 0.1193 0.3802; 0.6540 0.1259 0.6307; 0.5840 0.1150 0.8793; 0.6090 0.3647 0.1511; 0.6644 0.3778 0.4014; 0.5986 0.3822 0.6536; 0.6545 0.3698 0.8996; 0.6618 0.6071 0.1196; 0.5955 0.6181 0.3726; 0.6479 0.6250 0.6237; 0.5771 0.6113 0.8684; 0.6001 0.8663 0.1457; 0.6505 0.8752 0.3987; 0.5905 0.8825 0.6512; 0.6450 0.8687 0.8976; 0.9160 0.1106 0.1118; 0.8481 0.1236 0.3717; 0.9075 0.1162 0.6224; 0.8349 0.1242 0.8688; 0.8537 0.3628 0.1423; 0.9167 0.3653 0.3889; 0.8480 0.3623 0.6473; 0.9099 0.3561 0.8930; 0.9104 0.6208 0.1208; 0.8444 0.6267 0.3694; 0.8964 0.6162 0.6215; 0.8318 0.6229 0.8724; 0.8463 0.8665 0.1431; 0.9059 0.8678 0.3837; 0.8408 0.8678 0.6373; 0.9041 0.8683 0.8909"}}, "notes_on_the_results": {"doubts": ["The cell that is listed as the polar phase is strongly distorted, and lies 33% of the way to the tetragonal phase. The other energies count from it.", "A force of 0.06 eV/Å is left in the top of the route with the layers changing roles.", "In r²SCAN+rVV10 the band with the layers changing roles turns sharply at its highest image, which thus wasn't climbing when the band ended. So that barrier is only that image's height, and may be no saddle's."]}, "run_times": ["tighter r²SCAN+rVV10 relaxations of the phases in our DFT code, 6 runs (95 atoms): 100 to 290 s each on 8 vCPUs (AMD EPYC 9755, Intel Xeon).", "one route's r²SCAN+rVV10 relaxations and elastic bands in our DFT code, with starts and steps from PET-MAD, 4 runs (95 atoms): 992 to 6,548 s each on 8 vCPUs (AMD EPYC, Intel Xeon).", "a search for paths with PET-MAD, and its r²SCAN+rVV10 saddles in our DFT code, 2 runs: 802 to 1,203 s each on 16 vCPUs (Intel Xeon).", "r²SCAN+rVV10 single points in our DFT code, with a search for lower electronic states and Bader charges (95 atoms): 4,669 s on 8 vCPUs (Intel Xeon).", "the phases, bands and saddle relaxed again in r²SCAN, in our DFT code, with steps from PET-MAD (95 atoms): 3,592 s on 8 vCPUs (Intel Xeon).", "tighter r²SCAN relaxations of the phases in our DFT code (95 atoms): 802 s on 8 vCPUs (Intel Xeon).", "r²SCAN single points in our DFT code, with a search for lower electronic states (95 atoms): 708 s on 8 vCPUs (AMD EPYC).", "the phases, bands and saddle relaxed again in PBEsol, in our DFT code, with steps from PET-MAD (95 atoms): 2,291 s on 8 vCPUs (Intel Xeon).", "tighter PBEsol relaxations of the phases in our DFT code (95 atoms): 638 s on 8 vCPUs (Intel Xeon).", "PBEsol single points in our DFT code, with a search for lower electronic states (95 atoms): 206 s on 8 vCPUs (AMD EPYC).", "the phases, bands and saddle relaxed again in LDA, in our DFT code, with steps from PET-MAD (95 atoms): 4,048 s on 8 vCPUs (Intel Xeon).", "tighter LDA relaxations of the phases in our DFT code (95 atoms): 357 s on 8 vCPUs (Intel Xeon).", "LDA single points in our DFT code, with a search for lower electronic states (95 atoms): 308 s on 8 vCPUs (Intel Xeon).", "HSE06 single points in our DFT code, with a search for lower electronic states (95 atoms): 2,579 s on 16 vCPUs (AMD EPYC).", "r²SCAN+rVV10 single points in our DFT code, with a search for lower electronic states and Berry phases (95 atoms): 2,927 s on 8 vCPUs (Intel Xeon).", "r²SCAN single points in our DFT code, with a search for lower electronic states and Berry phases (95 atoms): 2,128 s on 8 vCPUs (AMD EPYC).", "PBEsol single points in our DFT code, with a search for lower electronic states and Berry phases (95 atoms): 945 s on 8 vCPUs (Intel Xeon).", "LDA single points in our DFT code, with a search for lower electronic states and Berry phases (95 atoms): 908 s on 8 vCPUs (Intel Xeon).", "HSE06 single points in our DFT code, with a search for lower electronic states (95 atoms): 81 s on one H100."]}